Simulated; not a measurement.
{"formula": "MnZrS3", "space_group": "P2_1/m", "property": "infrared spectrum", "method": {"name": "r²SCAN, from the harmonic vibrations at Γ and the Born charges, with those charges from Berry phases, and with the electronic permittivity in PBEsol+U (U = 3.9 eV on Mn)", "program": "dft", "known_error": "In our tests of r²SCAN on 200 measured infrared and Raman lines of 41 crystals, half of the frequencies were within 1.6% and nine in ten within 7%, soft ones worst, but no intensity was compared with a measurement; none of those tests was on a magnet."}, "notes": ["By symmetry, the optical modes are 10Ag + 5Bg, seen in Raman spectra alone; and 4Au + 8Bu, seen in infrared spectra alone.", "Only a few kinds of bond are examined in naming a mode's motion, so it may also stretch others.", "The lines are at their harmonic, transverse frequencies. Stability away from Γ wasn't calculated. Intensities are areas, averaged over directions and for a mole of the formula as it's written. A relative one has the largest as 100, and is null where symmetry forbids the line. Brackets give the direction of the field that is absorbed. Only the main shares of the kinetic energy are given.", "The remaining notes are on the crystal's structure and ground state.", "r²SCAN can choose the wrong magnetic order, or give one to a crystal that really has none."], "caution": "Some of these results are doubtful; see the notes after them.", "values": {"infrared_active_lines": 12, "strongest_line_cm-1": 235, "its_intensity_km_per_mol": 540, "total_intensity_km_per_mol": 2591, "highest_polar_longitudinal_frequency_cm-1": 374, "lines": [{"frequency_cm-1": 92, "symmetry": "Bg", "relative_intensity": null, "raman_active": true, "kinetic_energy": "Mn 82%"}, {"frequency_cm-1": 95, "symmetry": "Ag", "relative_intensity": null, "raman_active": true, "kinetic_energy": "Mn 68%, S 19%"}, {"frequency_cm-1": 101, "symmetry": "Au (∥ b)", "relative_intensity": 1, "raman_active": false, "kinetic_energy": "Mn 61%, Zr 23%, S 16%"}, {"frequency_cm-1": 116, "symmetry": "Ag", "relative_intensity": null, "raman_active": true, "kinetic_energy": "Mn 44%, Zr 42%"}, {"frequency_cm-1": 129, "symmetry": "Bg", "relative_intensity": null, "raman_active": true, "kinetic_energy": "Zr 75%"}, {"frequency_cm-1": 153, "symmetry": "Bu (⊥ b)", "relative_intensity": 1, "raman_active": false, "kinetic_energy": "Mn 48%, Zr 27%, S 25%"}, {"frequency_cm-1": 165, "symmetry": "Bu (⊥ b)", "relative_intensity": 15, "raman_active": false, "kinetic_energy": "S 70%, Mn 29%"}, {"frequency_cm-1": 186, "symmetry": "Au (∥ b)", "relative_intensity": 54, "raman_active": false, "kinetic_energy": "S 85%", "motion": "stretches Mn–S and Zr–S"}, {"frequency_cm-1": 191, "symmetry": "Ag", "relative_intensity": null, "raman_active": true, "kinetic_energy": "S 78%"}, {"frequency_cm-1": 191, "symmetry": "Bu (⊥ b)", "relative_intensity": 41, "raman_active": false, "kinetic_energy": "Mn 63%, S 27%", "motion": "stretches Mn–S"}, {"frequency_cm-1": 195, "symmetry": "Ag", "relative_intensity": null, "raman_active": true, "kinetic_energy": "Zr 45%, Mn 35%, S 20%"}, {"frequency_cm-1": 207, "symmetry": "Ag", "relative_intensity": null, "raman_active": true, "kinetic_energy": "Zr 56%, Mn 33%"}, {"frequency_cm-1": 211, "symmetry": "Bg", "relative_intensity": null, "raman_active": true, "kinetic_energy": "S 96%", "motion": "stretches Mn–S and Zr–S"}, {"frequency_cm-1": 225, "symmetry": "Au (∥ b)", "relative_intensity": 60, "raman_active": false, "kinetic_energy": "S 88%", "motion": "stretches Zr–S and Mn–S"}, {"frequency_cm-1": 235, "symmetry": "Bu (⊥ b)", "relative_intensity": 100, "raman_active": false, "kinetic_energy": "S 67%, Zr 32%", "motion": "stretches Zr–S"}, {"frequency_cm-1": 247, "symmetry": "Au (∥ b)", "relative_intensity": 82, "raman_active": false, "kinetic_energy": "S 72%, Zr 28%", "motion": "stretches Zr–S"}, {"frequency_cm-1": 249, "symmetry": "Bu (⊥ b)", "relative_intensity": 62, "raman_active": false, "kinetic_energy": "S 75%, Zr 16%", "motion": "stretches Mn–S"}, {"frequency_cm-1": 257, "symmetry": "Bg", "relative_intensity": null, "raman_active": true, "kinetic_energy": "S 95%"}, {"frequency_cm-1": 258, "symmetry": "Ag", "relative_intensity": null, "raman_active": true, "kinetic_energy": "S 93%"}, {"frequency_cm-1": 265, "symmetry": "Bu (⊥ b)", "relative_intensity": 4, "raman_active": false, "kinetic_energy": "S 77%, Zr 20%", "motion": "stretches Zr–S"}, {"frequency_cm-1": 276, "symmetry": "Ag", "relative_intensity": null, "raman_active": true, "kinetic_energy": "S 92%", "motion": "stretches Zr–S"}, {"frequency_cm-1": 282, "symmetry": "Bg", "relative_intensity": null, "raman_active": true, "kinetic_energy": "S 88%", "motion": "stretches Zr–S"}, {"frequency_cm-1": 283, "symmetry": "Ag", "relative_intensity": null, "raman_active": true, "kinetic_energy": "S 89%", "motion": "stretches Zr–S"}, {"frequency_cm-1": 305, "symmetry": "Ag", "relative_intensity": null, "raman_active": true, "kinetic_energy": "S 89%", "motion": "stretches Zr–S and Mn–S"}, {"frequency_cm-1": 312, "symmetry": "Bu (⊥ b)", "relative_intensity": 41, "raman_active": false, "kinetic_energy": "S 84%, Zr 16%", "motion": "stretches Zr–S"}, {"frequency_cm-1": 355, "symmetry": "Ag", "relative_intensity": null, "raman_active": true, "kinetic_energy": "S 96%", "motion": "stretches Zr–S and Mn–S"}, {"frequency_cm-1": 362, "symmetry": "Bu (⊥ b)", "relative_intensity": 18, "raman_active": false, "kinetic_energy": "S 95%", "motion": "stretches Zr–S"}]}, "structure": {"cell": {"a": 7.196, "b": 3.608, "c": 7.27, "beta": 95.43}, "sites": [["Mn", "2e", 0.1321, 0.25, 0.1737], ["Zr", "2e", 0.6193, 0.25, 0.2649], ["S", "2e", 0.1161, 0.25, 0.8229], ["S", "2e", 0.32, 0.25, 0.4756], ["S", "2e", 0.6209, 0.25, 0.8861]], "relaxed_in": "r²SCAN", "starting_structure": "a calculated one from the Alexandria database"}, "ground_state": {"method": "r²SCAN", "program": "dft", "energy_above_hull_meV_per_atom": 63, "magnetic_order": "antiferromagnetic"}, "notes_on_the_results": {"notes": ["HSE06 gave no electronic permittivity. The response to a field didn't converge with the k-points of our usual mesh, and no finer one was run. So PBEsol stood in for HSE06, with a U of 3.9 eV on Mn. In our tests PBEsol+U's value was 8 to 34% above HSE06's in seven magnets, and 81% in one with a narrow gap, so it doesn't compare well with another crystal's in HSE06.", "The second strongest line, at 247 cm⁻¹, is 82% as strong as the strongest, so a small error could make them change places.", "The Born charges, as means over directions and each element's atoms, are 2.79 for Mn, 4.11 for Zr and −2.30 for S. A line's dipole needn't follow from the mean Born charges, since their principal values run from 3.02 to 5.22 for Zr and from −3.52 to −1.09 for S.", "The remaining notes are on the crystal's structure and ground state.", "Without a U, the gap in r²SCAN of a compound with moments on an open d shell can be several times too narrow."]}, "run_times": {"this_property": ["r²SCAN finite-difference Γ-point phonons with their ground state (20 atoms, 108 k-points, spin-polarised): 20 min on 16 vCPUs (Intel Xeon).", "r²SCAN single point with Berry-phase polarisation, 21 runs (20 atoms, 160 k-points, spin-polarised): 25 s to 5.1 min each on 16 vCPUs, summing to 25 min.", "HSE06 single point (20 atoms, 24 k-points, spin-polarised): 2.0 min on 16 vCPUs (Intel Xeon).", "HSE06 DFPT permittivity and Born charges with their ground state (20 atoms, 24 k-points, spin-polarised): 36 min on 32 vCPUs (Intel Xeon).", "PBEsol+U single point (20 atoms, 30 k-points, spin-polarised): 16 s on 4 vCPUs (AMD EPYC).", "PBEsol+U single point (20 atoms, 108 k-points, spin-polarised): 10 s on 16 vCPUs (Intel Xeon).", "PBEsol+U single point with band energies, 3 runs (20 atoms, 108 k-points, spin-polarised): from 19 s (bands at 32 k-points) to 32 s (bands at 133 k-points) on 16 vCPUs (Intel Xeon), summing to 74 s.", "PBEsol+U DFPT permittivity and Born charges with their ground state (20 atoms, 108 k-points, further k-points of its own for the field's response, spin-polarised): 3.5 min on 16 vCPUs (Intel Xeon).", "Together these used 33 vCPU-hours."]}}